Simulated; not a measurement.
{"formula": "Fe3B4", "space_group": "Immm", "property": "magnetocrystalline anisotropy and orbital moments", "method": {"name": "r²SCAN with spin–orbit coupling, in the projected form, by second variation, summed by tetrahedra", "program": "dft", "known_error": "On 20 ferromagnetic metals in our tests, given their measured structures and orders, it had the measured easy direction for 16 and the anisotropy constant within a factor of two for 10, but another order can reverse its sign. r²SCAN has no unique form for spins that can tilt. On 60 random magnets with small cells, in the DFT code but with smearing, older PAW data and coarser k-meshes, the spin–orbit part in its multicollinear form, which we trust less, differed from the projected form's by a median of 21%, and had the other sign for 6. In the projected form, second variation came within 10% of self-consistent runs for 56 of the 58 of those that had both."}, "notes": ["In the calculated order, spins are opposed in all of the Fe2–Fe2 pairs at 2.66 Å and in none of the Fe1–Fe2 pairs at 2.76 Å. An element's sites are numbered as they come in the structure. The real crystal's pattern can be another.", "The anisotropy is for 0 K, and includes the dipolar energy. We haven't tested the orbital moments against measurements.", "The remaining notes are on the crystal's structure and ground state.", "r²SCAN puts the magnetic metals Cr, Fe and Co too low in energy beside many of their compounds, so one that has been made can seem unstable, most of all where that element is among its competing phases.", "r²SCAN can give a metal moments that are too large, or that the real one lacks, and can choose the wrong order."], "values": {"anisotropy_constant_MJ_per_m3": 0.76, "anisotropy_energy_meV_per_magnetic_atom": 0.085, "easy_axis": "b", "hard_axis": "a", "direction_is_clear_of_the_k_point_error": true, "orbital_moments_μB": {"spins along b": {"Fe1": 0.008, "Fe2": 0.01}, "spins along c": {"Fe1": 0.003, "Fe2": 0.016}}}, "structure": {"cell": {"a": 2.909, "b": 2.94, "c": 12.666}, "sites": [["Fe", "2a", 0, 0, 0], ["Fe", "4j", 0.5, 0, 0.316], ["B", "4i", 0, 0, 0.4323], ["B", "4j", 0.5, 0, 0.147]], "relaxed_in": "r²SCAN", "starting_structure": "a calculated one from the Alexandria database"}, "ground_state": {"method": "r²SCAN", "program": "dft", "energy_above_hull_meV_per_atom": 72, "magnetic_order": "antiferromagnetic"}, "notes_on_the_results": {"notes": ["Spin–orbit coupling is added to the collinear state by second variation. In r²SCAN the spin moments within atomic spheres are Fe1 ±1.81, Fe2 ±1.54 μB.", "The easiest direction is b. Spins along c cost 0.085 meV per magnetic atom more, and along a, the hardest, 0.272. The barrier between the first two is K = 0.76 MJ/m³, to within about 0.01 from the k-points and how they are summed.", "In meV per magnetic atom, the energy along c less that along b is made of +0.051 from spin–orbit coupling in second variation with smearing, −0.002 from removing the smearing and +0.036 from the dipolar fields between the atoms (without a sample's shape). Half the change in each element's spin–orbit energy is Fe +0.050, B +0.000. That splits what two elements cause together equally between them, and would add up to the first part if second order were exact.", "Orbital moments are means over a site's atoms, projected on orthogonalised (Löwdin) atomic orbitals, in second variation, and positive where parallel to the atom's spin.", "The dipolar part is summed over the spin density of the run without spin–orbit coupling. It leaves out each atom's field on itself, taking an atom to be all the points that lie nearest to it. With touching spheres as the atoms, it would be +0.037 meV per magnetic atom, in place of +0.036.", "In its projected form, r²SCAN sees the spin density only along the direction that is being tested, so a tilt of the spins away from that direction has no exchange field.", "The finest k-mesh has 2,880 points. The directions' energies are summed on it by tetrahedra, which have no smearing but converge more slowly with the k-mesh. The density, the spin and orbital moments and the elements' shares have a Gaussian smearing of 0.1 eV. The PAW data and the cutoff, of 561 eV, are the defaults of the DFT code."]}, "run_times": {"this_property": ["r²SCAN single point (14 atoms, 360 k-points, spin-polarised): 65 s on 4 vCPUs (Intel Xeon).", "NumPy and SciPy, dipolar sum over the spin density: 6 s on 4 vCPUs (Intel Xeon).", "r²SCAN single point with force-theorem magnetic anisotropy, continued from the converged state (14 atoms, 360 k-points, 2,880-point k-mesh for the non-self-consistent bands, spin-polarised): 6.2 min on 4 vCPUs (Intel Xeon).", "Together these used 29 vCPU-minutes."]}}